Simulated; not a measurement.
{"formula": "Ba3(BO3)P", "space_group": "P6_3/mmc", "property": "point defect", "of": {"defect": "Co on Ba's site", "site": ["Ba", "4f", "1/3", "2/3", 0.5989]}, "method": {"name": "r²SCAN supercell at one k-point, searched from several starting structures in PBEsol, corrected for its size, and set against HSE06's band edges", "program": "VASP 6.6.1, with our DFT code for the band edges and the permittivity, and pydefect 0.10.1 for the correction", "known_error": "Twenty-nine levels of Ti to Cu, nearly all in tetrahedral semiconductors, were 0.2 eV from measured ones on average, but both in gaps of over 3.5 eV were 0.8 too high; formation energies were 0.5 eV off for Schottky and Frenkel pairs, nearly all in halides, and a like calculation of neutral oxygen vacancies was 0.8 eV off."}, "notes": ["The remaining notes are on the crystal's structure and ground state.", "The gap in r²SCAN is typically 20 to 30% too narrow, by our tests."], "caution": "Some of these results are doubtful; see the notes after them.", "values": {"stable_charges": null, "transition_levels": null, "formation_energy_with_fermi_level_at_valence_band_top_eV": null, "formation_energy_with_fermi_level_in_mid_gap_eV": null}, "structure": {"cell": {"a": 5.515, "c": 13.615}, "sites": [["Ba", "2b", 0, 0, 0.25], ["Ba", "4f", "1/3", "2/3", 0.5989], ["B", "2c", "1/3", "2/3", 0.25], ["P", "2a", 0, 0, 0], ["O", "6h", 0.4785, 0.957, 0.25]], "relaxed_in": "r²SCAN", "starting_structure": "a measured one from the Crystallography Open Database"}, "ground_state": {"method": "r²SCAN", "program": "our DFT code", "energy_above_hull_meV_per_atom": 0, "magnetic_order": "none"}, "notes_on_the_results": {"notes": ["Charges from +3 to −3 were calculated, in a supercell of 48 atoms whose images lie 9.6 Å apart. There, at one mean-value k-point, away from Γ, VASP relaxed 46 defect structures with PBEsol, and then, with r²SCAN, the best at each charge that the defect held. A relaxation stops, often at its first step in the second functional, once it is predicted to gain under 4 meV more in the first or 8 meV in the second, and that gain is counted. One that runs out of steps may have up to 50 meV left. The size correction (after Kumagai and Oba) uses a static permittivity of 14.5 to 15.4 by axis. Of two sites it is on the one that is lowest at a charge of +1, by 0.17 eV in PBEsol. Its other charges were started only there, and on another site its levels may differ.", "The band edges are HSE06's, by our DFT code, 2.3 eV apart. Aligned by the mean electrostatic potential, HSE06's valence-band top lies 0.34 eV below r²SCAN's, and its conduction-band bottom 0.21 eV above r²SCAN's, whose gap is 1.73 eV with the supercell's settings. Unless it is said below, a deep level stays put while those edges move, so its depth changes by that edge's shift.", "The defect's levels aren't settled, since at a charge of −3 a run didn't finish or didn't settle.", "The study goes on without counting those runs of the defect, so none of the numbers below is settled. As the Fermi level rises through the gap, the defect's charge goes from +1 to −1, then −3. (+1/−1) lies 0.42 eV above the valence-band top and 1.85 eV below the conduction-band bottom. It takes more than one electron at once, but there the charge 0 lies 0.01 eV higher, so near that a negative U isn't shown. (−1/−3) lies 2.01 eV above the valence-band top and 0.26 eV below the conduction-band bottom. It takes more than one electron at once (negative U), and there the charge −2 lies 0.17 eV higher.", "At a charge of +1, with four unpaired electrons and 81% of the atoms' spin on one Co, it has 3 P at 2.34 Å, where Ba had 3 O at 2.73 Å and 3 P at 3.46 Å (of which 3 O are now 4.38 Å away), and lies 1.1 Å off the site, and 3 P atoms have moved 0.8 to 0.9 Å towards the defect's site. At a charge of −1, with two unpaired electrons and 95% of the atoms' spin on one Co, it has 1 O at 1.91 Å and 1 P at 2.16 Å, where Ba had 3 O at 2.73 Å and 3 P at 3.46 Å (of which 2 P are now 4.30 to 4.94 Å away and 2 O are now 3.81 to 4.43 Å away), and lies 1.9 Å off the site. At a charge of −3, with two unpaired electrons and 93% of the atoms' spin on one Co, it has 1 P at 2.21 Å, where Ba had 3 O at 2.73 Å and 3 P at 3.46 Å (of which 2 P are now 4.70 to 4.72 Å away and 3 O are now 4.21 to 5.05 Å away), and lies 2.2 Å off the site, and one Ba atom has moved 1.4 Å towards the defect's site.", "Formation energy, not settled: 2.83 eV with the Fermi level in mid-gap (3.13 eV at the valence-band top and 1.17 eV at the conduction-band bottom), under the conditions of growth that favour the defect most, with chemical potentials, counted from the elements at 0 K, of 0.00 eV for Co and −1.23 eV for Ba, in equilibrium with solid Ba₃(BO₃)₂ from our own calculations and solid BaCo₂P₂ (structure by analogy).", "At a charge of −3 the defect can capture a hole from the valence-band top, which frees 1.84 eV. Its luminescence isn't settled, since its levels aren't, so these numbers are only for information. The atoms then move, by 20.6 amu^½ Å in mass-weighted distance, and give 0.69 eV to phonons, so the emission peaks at 1.15 eV. Of that relaxation, 0.11 eV is the correction for the cell's size, mostly for the ions' polarisation beyond it. The motion and its forces are only those within the cell. By the forces that set off that motion, the phonons' mean energy is 22 meV, and so the Huang–Rhys factor is 31. That makes the band 0.29 eV wide at half its height in the cold, and 0.46 eV at 300 K. The two states' parabolas cross 0.48 eV up, which is the classical barrier to capture without light. Any error in HSE06's gap passes into these energies. This capture is at the level (−2/−3), 1.84 eV above the valence-band top and 0.43 eV below the conduction-band bottom. That isn't among the levels above, since the state at a charge of −2 misses being stable by 0.17 eV where it comes nearest. In that state, with one unpaired electron and 90% of the atoms' spin on one Co, it has 1 O at 1.97 Å and 1 P at 2.22 Å, where Ba had 3 O at 2.73 Å and 3 P at 3.46 Å (of which 2 P are now 4.33 to 4.86 Å away and 2 O are now 3.94 to 4.48 Å away), and lies 2.0 Å off the site.", "At a charge of 0 and −3 at least one starting structure didn't settle, or rearranged the whole cell, and is left out. Where Co has a partly filled d or f shell, its levels are less sure, since r²SCAN misplaces such a shell. That near the conduction-band bottom, and at so high a charge, (−1/−3) may not lie in the gap at all, given the error of the correction for the cell's size.", "At a charge of −3 it has moved so far that it is really an interstitial beside a vacancy. Only the nearest neighbours are listed, so longer bonds may be left out."]}, "run_times": {"this_property": ["Our DFT code, r²SCAN single point (16 atoms, 32 k-points): 7 s on 4 vCPUs (AMD EPYC).", "Our DFT code, HSE06 single point with band energies (16 atoms, 32 k-points, bands at 1 k-point): 40 s on 16 vCPUs (AMD EPYC).", "Our DFT code, r²SCAN single point with band energies (16 atoms, 81 k-points, bands at 4 k-points): 11 s on 4 vCPUs (AMD EPYC).", "Our DFT code, r²SCAN DFPT Γ-point phonons, permittivity and Born charges with their ground state (16 atoms, 50 k-points, further k-points of its own for the field's response): 51 s on 16 vCPUs (AMD EPYC).", "pydefect, finite-size charge corrections, 50 runs: 2 to 3 s each on 4 vCPUs, summing to 1.8 min.", "Its runs, timed or not, include those on the perfect crystal, and any on an element, but not those behind its hull of competing phases."]}}